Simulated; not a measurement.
{"formula": "NpS2Cl2", "space_group": "C2/m", "property": "refractive index and optical absorption", "method": {"name": "r²SCAN+rVV10 by independent particles, moved to HSE06's gap, without excitons, local fields, phonons or spin–orbit coupling", "program": "dft", "known_error": "We have no test on magnets, and in our tests on 54 other crystals with direct gaps over 1.2 eV, it missed the refractive index measured below the gap by 3% on average."}, "notes": ["Spin–orbit coupling, which is left out, splits a partly filled f shell, and may change the gap and this spectrum markedly.", "The onsets share the error of HSE06's gap. We have no test on such magnets, and in our tests on four magnetic dioxides of actinides HSE06 missed the measured gap by 0.3 eV on average.", "The remaining notes are on the crystal's structure and ground state.", "A partly filled 5f shell has several states in r²SCAN, and a calculation can end in one that is up to 0.1 eV per atom above the lowest, with another gap and another ranking of the magnetic orders.", "The ground state's moments on neptunium are the spins alone, without the orbital moments that spin–orbit coupling brings. The real moments on neptunium, and their order, may be quite different, or they may vanish.", "r²SCAN puts the filled 5f levels of neptunium too high and the empty ones too low, so the real gap may be much wider than r²SCAN's, as it was by 1.5 to 2 eV in our tests of three dioxides.", "r²SCAN+rVV10 can choose the wrong magnetic order, or give one to a crystal that really has none."], "caution": "The crystal's structure or ground state is in some doubt; see the notes after the results.", "structure": {"cell": {"a": 6.743, "b": 12.81, "c": 6.656, "beta": 113.45}, "sites": [["Np", "4g", 0, 0.1473, 0], ["S", "4i", 0.1297, 0, 0.3303], ["S", "4i", 0.3264, 0, 0.1623], ["Cl", "8j", 0.2351, 0.2002, 0.7565]], "relaxed_in": "r²SCAN+rVV10", "starting_structure": "a calculated one from the Alexandria database"}, "values": {"refractive_index_at_long_wavelengths": 2.24, "electronic_permittivity": 5.02, "refractive_index_at_589_nm": 2.6, "refractive_index_at_589_nm_by_polarisation": {"at 20° from c": 2.34, "at 42° from b": 2.53, "at 53° from b": 2.91}, "birefringence_at_long_wavelengths": 0.19, "birefringence_at_589_nm": 0.568, "abbe_number": null, "onset_of_direct_absorption_at_1_per_μm_eV": 1.97, "onset_above_band_gap_eV": 0.03, "onset_of_direct_absorption_at_10_per_μm_eV": 2.1, "direct_absorption_at_589_nm_per_μm": 10, "efficiency_of_an_ideal_solar_cell_0.5_μm_thick_by_direct_absorption_percent": 23.0}, "ground_state": {"method": "r²SCAN+rVV10", "program": "dft", "energy_above_hull_meV_per_atom": 58, "magnetic_order": "antiferromagnetic"}, "notes_on_the_results": {"notes": ["Every transition is moved up by 0.94 eV, which makes the least direct gap 1.97 eV, as in HSE06. The band gap in HSE06 is 1.94 eV, and without phonons nothing is absorbed between the two.", "The transition across r²SCAN+rVV10's least direct gap is weak: its Kane energy 2|p|²/m is 0.05 eV, as a mean over polarisations. No transition at that point up to 3.0 eV higher has a mean Kane energy of 1 eV.", "Some polarisation reaches 1 per μm at 1.97 eV, and at 2.31 eV all of them do, a spread of 0.34 eV. The first polarisation lies at 17° from b and the last at 32° from c, 83° apart.", "Up to 9 eV, the mean ε₂, smoothed by 0.1 eV, has peaks of 2.1 at 2.2 eV, 2.7 at 3.3 eV, 2.7 at 4.4 eV and 6.6 at 7.5 eV.", "Light of 589 nm lies above the direct gap, so the index there is the real part of a complex one, which we haven't tested and which can change fast with the wavelength. The mean index doesn't rise from 656 nm to 486, where it is 2.57 and 2.20, so it has no Abbe number.", "Sunlight (AM1.5G) offers 16.0 mA/cm² above the band gap of 1.94 eV, of which a film 500 nm thick on a mirror, with no reflection at its front, absorbs 15.3. With only the radiative loss of a perfect absorber with that gap, a film's efficiency would be 23.0%.", "In a magnet one shift for all transitions is crude, and those within an ion's own shell, which colour many such crystals, are missing. Its magnetic order, with its orbitals, has less symmetry than the given structure, and so adds to any difference between polarisations. Domains, or warmth, would average that part out. Local fields would lower the index and the absorption most for light polarised perpendicular to its layers. In our tests on four layered semiconductors, that index less the one within the layers was 0.2 to 0.6 too high, so a large birefringence may be half the real one, and a small one many times too small or of the wrong sign. With Np, spin–orbit coupling could lower the edge by anything from almost nothing to about 1.2 eV, and no value from this spectrum is corrected for that. If p, d or f levels of Np form a band edge, spin–orbit coupling mixes them, which can brighten a weak or forbidden transition, though not one that parity forbids, and can shrink the spread between polarisations. r²SCAN+rVV10 misplaces the f levels of Np, so the transitions from or to them are unreliable.", "The remaining notes are on the crystal's structure and ground state.", "In its magnetic order, a distortion strains the crystal by up to 0.2% and shifts atoms by up to 0.04 Å, which is averaged out in the structure that is given."]}, "run_times": {"this_property": ["HSE06 single point with band energies, 2 runs (20 atoms, 18 k-points, bands at 6 k-points, spin-polarised): 15 to 22 min each on 32 vCPUs (AMD EPYC).", "PBEsol+U single point, 2 runs (20 atoms, 6 k-points, spin-polarised): 22 s to 1.9 min each on 4 vCPUs (AMD EPYC).", "PBEsol+U search for the lowest filling of the orbitals (20 atoms, 6 k-points, spin-polarised, light settings): 4.3 min on 4 vCPUs (AMD EPYC).", "r²SCAN+rVV10 single point with independent-particle optics, 2 runs (20 atoms, 96 k-points, spin-polarised): 3.6 min (1 k-point for the optics, 79 empty bands) and 40 min (143 empty bands, k·p interpolation between the k-points) on 16 vCPUs (AMD EPYC).", "Together these used 32 vCPU-hours."]}}